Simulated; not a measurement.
{"formula": "Y8AsP3S4", "space_group": "R-3m", "property": "relaxed structure and formation energy", "method": {"name": "r²SCAN", "program": "dft", "known_error": "On compounds other than oxides and halides in our tests, it missed measured formation enthalpies by 0.06 eV per atom and volumes by 1.6% on average. Its competing phases and elements may have used any of our builds. Put on one zero, their energies agreed within 0.13 meV per atom in nine of ten, but about one magnetic run in fifty ended in another state."}, "notes": ["A learned potential took the relaxation's first steps, and DFT finished it. No distortion of lower symmetry was looked for, except any that an order of spins or orbitals brings, so the crystal may be unstable against one.", "The hull is built from a list of measured and predicted phases of these elements, in the same method. Most of those were relaxed by a learned potential and then loosely by DFT, which in a few left the potential's cell as it was.", "In our tests the cohesive energies of 22 transition metals missed by 0.4 eV per atom on average, and a compound carries its elements' errors in proportion.", "The states at the Fermi level are averaged over about 0.1 eV.", "A label such as Y1 counts that element's sites, in the structure's order.", "The formation energy is relative to hcp Y (ferromagnetic in r²SCAN, unlike the real metal; the moments lower that metal by about 40 meV per Y atom), black As (not its usual form), black P (measured enthalpies usually start from red P or else from white P, which lies higher) and orthorhombic S₈.", "Our list of phases has no other structure of this formula, so none was compared."], "values": {"formation_energy_eV_per_atom": -2.123, "energy_above_hull_meV_per_atom": 4, "cohesive_energy_eV_per_atom": 5.74, "band_gap_eV": 0.0, "states_at_fermi_level_per_eV_per_atom": 0.32, "unenhanced_sommerfeld_coefficient_mJ_per_K2_per_mol_of_atoms": 0.75, "density_g_per_cm3": 4.69, "volume_Å3_per_atom": 22.31, "magnetic_order": "none", "dimensions_of_bonding": 3, "is_polar": false, "nearest_neighbours_Å": {"Y–P": 2.78, "Y–S": 2.81, "Y–As": 2.82}, "neighbours": {"Y1": "3 P at 2.78 Å and 3 S at 2.85 Å [YP₃S₃ octahedron]", "Y2": "2 P at 2.78 Å, 3 S (1 at 2.81 and 2 at 2.85 Å) and 1 As at 2.82 Å [YP₂S₃As octahedron]", "As": "6 Y at 2.82 Å", "P": "6 Y at 2.78 Å", "S1": "6 Y at 2.81 Å", "S2": "6 Y at 2.85 Å"}, "shortest_distances_of_other_pairs_Å": {"Y–Y": 3.88}, "lowest_mixture_of_other_formulas": [{"formula": "Y2PS", "space_group": "R-3m", "share_of_atoms": 0.625, "formation_energy_eV_per_atom": -2.142, "structure_is_from": "the Materials Project"}, {"formula": "Y3As2S", "space_group": "Immm", "share_of_atoms": 0.188, "formation_energy_eV_per_atom": -2.009, "structure_is_from": "Alexandria"}, {"formula": "Y3PS2", "space_group": "Immm", "share_of_atoms": 0.188, "formation_energy_eV_per_atom": -2.194, "structure_is_from": "Alexandria"}], "energy_above_that_mixture_meV_per_atom": 4}, "structure": {"cell": {"a": 7.964, "c": 19.494}, "sites": [["Y", "6c", 0, 0, 0.2532], ["Y", "18h", 0.1642, 0.8358, 0.5854], ["As", "3a", 0, 0, 0], ["P", "9e", 0.5, 0, 0], ["S", "3b", 0, 0, 0.5], ["S", "9d", 0.5, 0, 0.5]], "relaxed_in": "r²SCAN", "before_relaxation": {"source": "a calculated one from the Alexandria database", "space_group": "R-3m", "cell": {"a": 7.974, "c": 19.526}, "sites": [["Y", "6c", 0, 0, 0.2531], ["Y", "18h", 0.1641, 0.8359, 0.5852], ["As", "3a", 0, 0, 0], ["P", "9e", 0.5, 0, 0], ["S", "3b", 0, 0, 0.5], ["S", "9d", 0.5, 0, 0.5]]}}, "notes_on_the_results": {"notes": ["Through its 3 P and 3 S, Y1 shares edges with 12 Y, and corners with 6 Y (Y–P/S–Y 180°). Through its 1 As, 2 P and 3 S, Y2 shares edges with 12 Y, and corners with 6 Y (Y–P/S/As–Y 180°).", "No lower state came from starting with parallel spins."]}, "run_times": {"relaxation_and_ground_state": ["The learned potential PET-MAD, first guess at the structure, which DFT may not use (16 atoms): 10 s on 4 vCPUs (AMD EPYC).", "r²SCAN single point, 4 runs (16 atoms): from 10 s (98 k-points, light settings) to 18 s (98 k-points, spin-polarised, light settings) on 4 vCPUs (AMD EPYC), summing to 61 s.", "r²SCAN single point (16 atoms, 676 k-points): 12 s on 16 vCPUs (AMD EPYC).", "r²SCAN relaxation (16 atoms, 5×5×5 k-mesh, 4 steps): 8 s on 16 vCPUs (AMD EPYC).", "r²SCAN single point with band energies (16 atoms, 5×5×5 k-mesh, bands at 91 k-points): 13 s on 16 vCPUs (AMD EPYC).", "Together these used 14 vCPU-minutes."]}}